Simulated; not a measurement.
{"formula": "Ra3MnSn2O9", "space_group": "P-3m1", "property": "effective masses", "method": {"name": "r²SCAN+U without spin–orbit coupling or phonons, as the bare bands' conductivity masses, averaged over each edge's carriers at 300 K", "program": "The DFT code and BoltzTraP2 26.3.1"}, "notes": ["A carrier's mass is the harmonic mean over directions.", "The distance to the next band is the least at one k-point, among the states within 0.1 eV of the edge.", "The masses are averaged over magnetic domains.", "Spin–orbit coupling on its heavy atoms can change the masses markedly.", "The moments are held in their order, which a real crystal may have lost at 300 K. Another order, even of nearly the same energy, can halve or double a heavy mass.", "These masses can depend strongly on the U, and with the same U two codes differed by a quarter in one of our tests. Real carriers in such a crystal may hop as small polarons, which are left out.", "The remaining notes are on the crystal's structure and ground state.", "Nearly all the compounds of Ra from which the hull is built are copies of like elements' compounds, so a missing competing phase is likelier than usual.", "In our tests on oxides, the gap in r²SCAN with a U missed measured ones by 0.5 eV on average, and was about as often too wide as too narrow.", "r²SCAN+U can choose the wrong magnetic order, or give one to a crystal that really has none."], "caution": "Some of these results are doubtful; see the notes after them.", "structure": {"cell": {"a": 5.817, "c": 7.121}, "sites": [["Ra", "1a", 0, 0, 0], ["Ra", "2d", "1/3", "2/3", 0.3369], ["Mn", "1b", 0, 0, 0.5], ["Sn", "2d", "1/3", "2/3", 0.8279], ["O", "3e", 0.5, 0, 0], ["O", "6i", 0.1608, 0.8392, 0.6603]], "relaxed_in": "r²SCAN+U (U = 1.7 eV on Mn)", "starting_structure": "a guess, made by putting other elements into a structure that a learned potential had relaxed, and scaling its cell"}, "values": {"electron_mass_mₑ": 0.57, "electron_masses_by_direction_mₑ": {"in the ab plane": 0.59, "along c": 0.55}, "electron_density_of_states_mass_mₑ": 0.6, "effective_density_of_conduction_states_at_300_K_per_cm3": 1.2e+19, "distance_to_the_next_conduction_band_of_its_spin_eV": 0.54, "hole_mass_mₑ": 3.0, "hole_density_of_states_mass_mₑ": 10, "effective_density_of_valence_states_at_300_K_per_cm3": 8e+20, "distance_to_the_next_valence_band_of_its_spin_eV": 0.0}, "ground_state": {"method": "r²SCAN+U", "program": "dft", "energy_above_hull_meV_per_atom": 86, "magnetic_order": "antiferromagnetic", "kind_of_order_is_decided_in_this_method": false}, "notes_on_the_results": {"notes": ["The gap of these bands, 0.87 eV, is well under HSE06's, 1.80, but HSE06 can overstate the gaps of such compounds, so either may be the nearer.", "The magnetic cell is twice as large as the crystal's primitive cell. That folds the bands, so the next band can be the same one, brought from another wavevector.", "The remaining notes are on the crystal's structure and ground state.", "The magnetic order is undecided, since the lowest states are too close to rank with confidence.", "The gap depends on the order: in r²SCAN+U and on the same k-points, another state, with a net moment of 3.0 μB per formula unit, has a gap that is 0.25 eV narrower."], "on_the_method": {"known_error": "We have no test on magnets or on bands as narrow as its holes', whose masses depend strongly on the functional and the U, and whose real carriers often hop as small polarons."}}, "run_times": {"this_property": ["r²SCAN+U single point with band energies, 7 runs (30 atoms, 144 k-points, spin-polarised): from 99 s (bands at 39 k-points) to 13 min (bands at 191 k-points) on 16 vCPUs (Intel Xeon), summing to 45 min.", "BoltzTraP2, band interpolation and Boltzmann transport (30 atoms, 28 bands, 725 irreducible k-points): 27 s on 4 vCPUs (Intel Xeon).", "Together these used 12 vCPU-hours."]}}